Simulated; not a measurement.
{"formula": "BaZrO3", "space_group": "R-3c", "property": "phonon spectrum", "method": {"name": "harmonic phonons by finite displacements in r²SCAN", "program": "The DFT code for the forces and phonopy 4.13 for the interpolation, with our own scripts for the force constants and sums", "known_error": "In our tests of r²SCAN on insulators without moments, the highest optical frequency at Γ, without any longitudinal shift, was typically 1.3% from the measured one (91 crystals) and the entropy at 298 K 1.2% (62), with nine in ten within about 6 and 4%, but one soft polar mode was 30% too low."}, "notes": ["The force constants are from frozen waves at 8 distinct wavevectors, on a superlattice that is at least 16 Å across.", "The LO–TO splitting is from Born charges and ε∞ found by perturbation theory with r²SCAN.", "The sums over the modes are given whether or not the crystal survives to each temperature, and leave out anharmonicity and thermal expansion.", "An instability between the calculated wavevectors could be missed, as could a weak one to a uniform strain.", "The Debye temperature is that of a Debye spectrum with the same mean frequency, and can lie far from the usual one, which rests on the sound waves.", "The dispersion's lines are in the reciprocal axes of the conventional cell, and run from Γ up to the wave that doubles the primitive cell. A point with * is interpolated, which is least sure for the lowest branches, and can make a real mode imaginary. At ζ = 0 the longitudinal modes have their shift for that direction.", "Wavevectors q are in the reciprocal axes of the conventional cell.", "The remaining notes are on the crystal's structure and ground state.", "The gap in r²SCAN is typically 20 to 30% too narrow, by our tests."], "caution": "Some of these results are doubtful; see the notes after them.", "values": {"has_imaginary_modes": null, "highest_frequency_cm-1": 799, "optical_frequencies_at_gamma_cm-1": [4, 4, 31, 101, 101, 101, 105, 106, 106, 198, 198, 198, 200, 200, 202, 303, 303, 303, 367, 368, 368, 494, 494, 494, 532, 532, 799], "frequencies_at_zone_boundary_cm-1": {"q = (0, 1/2, 1)": [76, 82, 83, 83, 84, 86, 121, 121, 134, 143, 204, 205, 210, 211, 221, 236, 265, 267, 278, 278, 348, 349, 409, 436, 461, 479, 480, 542, 718, 769], "q = (1/2, 0, 1/2)": [81, 81, 83, 83, 89, 89, 143, 143, 148, 148, 151, 151, 224, 224, 249, 249, 250, 250, 314, 314, 316, 316, 404, 404, 515, 515, 515, 515, 753, 753], "q = (0, 0, 3/2)": [82, 82, 82, 82, 89, 89, 146, 146, 146, 146, 152, 152, 224, 224, 249, 249, 249, 249, 315, 315, 315, 315, 404, 404, 515, 515, 515, 515, 753, 753]}, "dispersion_cm-1": {"(ζ, 0, 0)": {"ζ = 0": [0, 0, 0, 4, 4, 31, 101, 101, 101, 105, 106, 135, 198, 198, 200, 200, 202, 303, 303, 303, 367, 368, 368, 383, 494, 494, 532, 532, 691, 799], "ζ = 3/4": [72, 74, 83, 89, 92, 101, 131, 134, 145, 147, 148, 187, 189, 229, 234, 244, 247, 277, 286, 298, 329, 338, 406, 411, 480, 509, 521, 525, 731, 768], "ζ = 3/2": [76, 82, 83, 83, 84, 86, 121, 121, 134, 143, 204, 205, 210, 211, 221, 236, 265, 267, 278, 278, 348, 349, 409, 436, 461, 479, 480, 542, 718, 769]}, "(ζ, ζ, 0)": {"ζ = 0": [0, 0, 0, 4, 4, 31, 101, 101, 101, 105, 106, 135, 198, 198, 200, 200, 202, 303, 303, 303, 367, 368, 368, 383, 494, 494, 532, 532, 691, 799], "ζ = 1/3*": [79, 80, 81, 87, 91, 95, 128, 139, 149, 172, 182, 192, 196, 205, 224, 252, 262, 288, 291, 310, 315, 320, 414, 422, 471, 494, 511, 532, 743, 753], "ζ = 1/2": [76, 82, 83, 83, 84, 86, 121, 121, 134, 143, 204, 205, 210, 211, 221, 236, 265, 267, 278, 278, 348, 349, 409, 436, 461, 479, 480, 542, 718, 769]}, "(0, 0, ζ)": {"ζ = 0": [0, 0, 0, 4, 4, 31, 101, 101, 101, 106, 106, 135, 198, 198, 200, 200, 202, 303, 303, 303, 367, 368, 368, 382, 494, 494, 532, 532, 690, 799], "ζ = 3/4*": [56, 56, 90, 91, 95, 96, 96, 101, 101, 127, 127, 144, 191, 213, 213, 244, 244, 281, 286, 286, 357, 357, 384, 397, 497, 497, 528, 528, 701, 789], "ζ = 3/2": [82, 82, 82, 82, 89, 89, 146, 146, 146, 146, 152, 152, 224, 224, 249, 249, 249, 249, 315, 315, 315, 315, 404, 404, 515, 515, 515, 515, 753, 753]}}, "density_of_states": {"bin_width_cm-1": 40, "percent_of_modes": [0, 5, 18, 11, 8, 9, 9, 7, 5, 2, 5, 2, 8, 4, 0, 0, 0, 1, 3, 2]}, "mean_frequency_cm-1": 279, "mean_frequency_by_element_cm-1": {"Ba": 96, "Zr": 231, "O": 356}, "debye_temperature_of_the_mean_frequency_K": 536, "widest_gap_cm-1": 148, "branch_groups": [{"branches": 24, "range_cm-1": [0, 436], "kinetic_energy_percent": {"O": 50, "Ba": 25, "Zr": 25}}, {"branches": 4, "range_cm-1": [461, 542], "kinetic_energy_percent": {"O": 99}}, {"branches": 2, "range_cm-1": [690, 799], "kinetic_energy_percent": {"O": 97}}], "zero_point_energy_meV_per_atom": 51.9, "vibrational_free_energy_meV_per_atom": {"50 K": 52, "100 K": 49, "200 K": 36, "298 K": 13, "600 K": -94, "1000 K": -292}, "vibrational_entropy_J_per_K_mol_atoms": {"50 K": 2.3, "100 K": 7.7, "200 K": 17.8, "298 K": 25.6, "600 K": 41.3, "1000 K": 53.6}, "isochoric_heat_capacity_J_per_K_mol_atoms": {"50 K": 4.9, "100 K": 11.1, "200 K": 17.8, "298 K": 20.8, "600 K": 23.7, "1000 K": 24.5}, "isochoric_specific_heat_at_298_K_J_per_g_K": 0.377, "mean_on_site_force_constant_N_per_m": {"Ba": 91, "Zr": 342, "O": 154}, "rms_displacement_along_one_axis_at_298_K_Å": null, "rms_displacement_along_one_axis_at_0_K_Å": null, "rms_displacement_by_axis_at_298_K_Å": null}, "measured": ["The measured heat capacity is 21.4 J/(K·mol of atoms), at 298 K, by adiabatic calorimetry (Ahrens and Maier, Thermochimica Acta, 2006).", "The measured standard entropy is 25.1 J/(K·mol of atoms), at 298 K, by adiabatic calorimetry (Ahrens and Maier, Thermochimica Acta, 2006).", "The measured highest infrared-active phonon that isn't an LO mode is 516 cm⁻¹, at room temperature, by infrared reflectivity, on a single crystal (Gim et al., arXiv:2206.14042, 2022).", "A measured heat capacity is at constant pressure, and so tends to lie above one at constant volume. It also includes any share of the spins and of the conduction electrons.", "A measured entropy includes any share of the spins and of the conduction electrons, and what expansion adds, which a value at a fixed volume leaves out.", "A measured frequency includes anharmonicity, which a harmonic one leaves out, and a mode that the measurement doesn't see can lie higher.", "Measured on BaZrO3 (Pm-3m): Debye temperature 544 K (from elastic constants, ultrasonic pulse echo).", "Measured on BaZrO3 (Pm-3m): heat capacity 101.7 J/(mol K) (powder, 298.15 K, drop calorimetry).", "Measured on BaZrO3 (Pm-3m): heat capacity 100.7 J/(mol K) (300 K).", "Measured on BaZrO3 (Pm-3m): heat capacity 24.31 cal/(mol K), or 20.34 J/(K·mol of atoms) (298 K).", "Measured on BaZrO3 (cubic perovskite, Pm-3m): highest zone-centre phonon 516 cm⁻¹ (single crystal, infrared reflectivity with Kramers-Kronig analysis).", "Measured on BaZrO3 (Pm-3m): standard entropy 29.8 cal/(mol K) (298 K).", "Measured on BaZrO3 (Pm-3m): standard entropy 124.7 J/(mol K).", "Measured on BaZrO3 (Pm-3m): standard entropy 126 J/(mol K) (polycrystal, 298.15 K, adiabatic calorimetry from 1.6 K)."], "structure": {"cell": {"a": 5.947, "c": 14.564}, "sites": [["Ba", "6a", 0, 0, 0.25], ["Zr", "6b", 0, 0, 0], ["O", "18e", 0.4921, 0, 0.25]], "relaxed_in": "r²SCAN", "starting_structure": "a calculated one from the Open Quantum Materials Database"}, "ground_state": {"method": "r²SCAN", "program": "dft", "energy_above_hull_meV_per_atom": 0, "magnetic_order": "none"}, "notes_on_the_results": {"notes": ["The mode of 4 cm⁻¹ at Γ is within the calculation's noise of zero, and so might be imaginary.", "The optical frequencies at Γ are without the shift of the longitudinal modes, which takes none above the highest.", "The zone's boundary is listed only where a wave doubles the cell. The softest mode there has 68% of its kinetic energy on O and 32% on Ba. O moves furthest.", "A mode at Γ or on the zone's boundary is too soft, beside the calculation's noise, to be sure of its frequency or that it's real, so the displacements are unsettled and may be far off, and the sums at 50 to 200 K are less sure than the rest.", "The remaining notes are on the crystal's structure and ground state.", "The crystal's structure is within 0.1 Å of space group Pm-3m."]}, "run_times": {"this_property": ["r²SCAN single point, 30 runs: from 7 s (10 atoms, 4×4×4 k-mesh) to 22 s (20 atoms, 32 k-points) on 4 vCPUs (AMD EPYC), summing to 9.2 min.", "r²SCAN single point, 33 runs (40 atoms, 16 k-points): 12 to 20 s each on 16 vCPUs (AMD EPYC), summing to 8.3 min.", "r²SCAN DFPT permittivity and Born charges with their ground state (10 atoms, 4×4×4 k-mesh, further k-points of its own for the field's response): 17 s on 4 vCPUs (AMD EPYC).", "phonopy, phonon spectrum and thermal properties from given force constants (10 atoms): 2 s on 4 vCPUs (AMD EPYC).", "phonopy, phonon density of states from given force constants (10 atoms): 2 s on 4 vCPUs (AMD EPYC).", "phonopy, phonon dispersion from given force constants (10 atoms): 2 s on 4 vCPUs (AMD EPYC).", "Together these used 2.9 vCPU-hours."]}}